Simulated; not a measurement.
{"formula": "TlCuZrS3", "space_group": "Cmcm", "property": "elastic stiffness", "method": {"name": "r²SCAN, from the stresses under strains of about 1% with the atoms relaxed, at 0 K", "program": "dft", "known_error": "In our tests of r²SCAN on semiconductors and insulators without moments, the bulk modulus was typically 6% from the measured one (167 crystals), and the shear modulus 4%, mostly too high (57)."}, "notes": ["The constants are the independent ones, in Voigt's notation, with x along a and y in the plane of a and b.", "The first three moduli are a polycrystal's, as Hill's means of Reuss's and Voigt's bounds, and they give the sound speeds and the Debye temperature. The hydrostatic bulk modulus is a single crystal's, in the limit of zero pressure. The minimum conductivity is Cahill's estimate of what vibrations alone would carry in the same solid fully disordered, at high temperature, and isn't the crystal's.", "An elastically stable crystal can still have unstable vibrations.", "The values leave out spin–orbit coupling.", "The remaining notes are on the crystal's structure and ground state.", "r²SCAN puts Cu's and Ag's filled d levels too high, so such a compound's gap is typically 0.6 to 1.1 eV too narrow, and can close."], "caution": "Some of these results are doubtful; see the notes after them.", "values": {"bulk_modulus_GPa": 46.6, "shear_modulus_GPa": 26.9, "young_modulus_GPa": 67.7, "poisson_ratio": 0.26, "elastically_stable": true, "elastic_constants_GPa": {"C11": 119, "C12": 23.2, "C13": 19.3, "C22": 56.6, "C23": 21.7, "C33": 146, "C44": 11.4, "C55": 35.6, "C66": 22.3}, "density_g_per_cm3": 5.81, "hydrostatic_bulk_modulus_GPa": 43.2, "bulk_modulus_bounds_GPa": [43.2, 50.0], "shear_modulus_bounds_GPa": [22.9, 31.0], "universal_anisotropy_index": 1.9, "bulk_over_shear_modulus": 1.73, "young_moduli_along_x_y_z_GPa": [109, 49.8, 136], "linear_compressibilities_along_x_y_z_per_TPa": [4.99, 14.0, 4.11], "longitudinal_sound_speed_km_per_s": 3.77, "transverse_sound_speed_km_per_s": 2.15, "mean_sound_speed_km_per_s": 2.39, "debye_temperature_K": 255, "minimum_lattice_thermal_conductivity_W_per_m_K": 0.58}, "structure": {"cell": {"a": 3.732, "b": 14.228, "c": 9.809}, "sites": [["Tl", "4c", 0, 0.2567, 0.25], ["Cu", "4c", 0, 0.5375, 0.25], ["Zr", "4a", 0, 0, 0], ["S", "4c", 0, 0.9394, 0.25], ["S", "8f", 0, 0.3787, 0.5519]], "relaxed_in": "r²SCAN", "starting_structure": "a calculated one from the Materials Project"}, "ground_state": {"method": "r²SCAN", "program": "dft", "energy_above_hull_meV_per_atom": 0, "magnetic_order": "none"}, "notes_on_the_results": {"notes": ["The crystal is so anisotropic that its polycrystal's shear modulus, and what follows from that, is only a rough guide."]}, "run_times": {"this_property": ["r²SCAN relaxation in a fixed cell for the elastic constants, 7 runs (12 atoms, 240 k-points): from 11 s (1 step) to 50 s (5 steps) on 16 vCPUs (AMD EPYC), summing to 3.6 min."]}}